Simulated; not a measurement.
{"formula": "NiRh2B2", "space_group": "C2/c", "property": "electric field gradients and quadrupole couplings", "method": {"name": "r²SCAN", "program": "our DFT code", "known_error": "In our tests on 74 crystals, 83 quadrupole couplings of various elements lay typically 10% from the measured ones, and within 25% four times in five, though small ones can be far off."}, "notes": ["The gradients are for atoms at rest. Vzz is the tensor's principal value of largest size. A coupling is the size of eQVzz/h, for the isotope's tabulated quadrupole moment Q (Stone, IAEA, INDC(NDS)-0833, 2021).", "The gradient at Ni is less sure than the known error says. In our repeats of gradients over 0.3 × 10²¹ V/m² that passed our other checks, our DFT code's and VASP's sizes differed by over a quarter at 17 of 48 sites of Ni and 12 of 44 of Ir, against 4% of all others."], "caution": "Some of these results are doubtful; see the notes after them.", "values": {"sites": {"Ni": {"Vzz_1e21_V_per_m2": -1.76, "asymmetry": 0.51, "isotope": "61Ni", "quadrupole_coupling_size_MHz": 6.9, "highest_NQR_line_MHz": 3.6}, "Rh": {"Vzz_1e21_V_per_m2": 1.3, "asymmetry": 0.74}, "B": {"Vzz_1e21_V_per_m2": 0.58, "asymmetry": 0.57, "Vzz_axis": "at 49° to its shortest bond (to B)", "isotope": "11B", "quadrupole_coupling_size_MHz": 0.565, "highest_NQR_line_MHz": 0.297}}}, "structure": {"cell": {"a": 7.879, "b": 4.836, "c": 5.42, "beta": 104.75}, "sites": [["Ni", "4e", 0, 0.073, 0.25], ["Rh", "8f", 0.157, 0.3879, 0.6519], ["B", "8f", 0.1383, 0.1995, 0.0033]], "relaxed_in": "r²SCAN", "starting_structure": "a calculated one from the Alexandria database"}, "ground_state": {"method": "r²SCAN", "program": "our DFT code", "energy_above_hull_meV_per_atom": 58, "magnetic_order": "none"}, "notes_on_the_results": {"notes": ["By Löwdin's projections, B's p orbital along the axis of Vzz holds 0.84 electrons, and the two across it 0.88 each on average. These counts move charge from anions to cations, so they compare only between sites with like neighbours, and to about 0.03 electron. In our tests an imbalance of under 0.2 electron followed the gradient poorly.", "At Ni and Rh, a coarser mesh of k-points may change the gradient by up to a quarter, or by 0.04 × 10²¹ V/m² where it is small."]}, "run_times": {"this_property": ["Our DFT code, r²SCAN single point with electric field gradients, 2 runs (10 atoms): 17 s (1,960 k-points) and 38 s (4,212 k-points) on 16 vCPUs (AMD EPYC).", "Our DFT code, r²SCAN single point (10 atoms, 972 k-points): 13 s on 16 vCPUs (AMD EPYC).", "Together these used 18 vCPU-minutes."]}}